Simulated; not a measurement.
{"formula": "Sr3CaAg", "space_group": "Cm", "property": "electric field gradients and quadrupole couplings", "method": {"name": "r²SCAN", "program": "dft", "known_error": "In our tests on 74 crystals, none a known magnet or with a U, 83 quadrupole couplings lay typically 10% from the measured ones, but small ones can be far off, and in four salts with nearly degenerate d orbitals Fe's Mössbauer splittings were mostly 1.6 to 3 times too large."}, "notes": ["The gradients are for atoms at rest. Vzz is the tensor's principal value of largest size. A coupling is the size of eQVzz/h, for the isotope's tabulated quadrupole moment Q (Stone, IAEA, INDC(NDS)-0833, 2021). A site's number counts its element's sites in the structure's order.", "The gradients are those of the magnetic state, whose order, uneven filling of the orbitals or slight distortion can give a site a gradient or an asymmetry that the structure's symmetry forbids. Where it makes a site's atoms differ, the largest is given. An NQR line leaves out the hyperfine field of that order, which would split it.", "The remaining notes are on the crystal's structure and ground state.", "r²SCAN can give a metal moments that are too large, or that the real one lacks, and can choose the wrong order."], "caution": "Some of these results are doubtful; see the notes after them.", "structure": {"cell": {"a": 13.991, "b": 4.302, "c": 16.069, "beta": 115.4}, "sites": [["Sr", "2a", 0, 0, 0], ["Sr", "2a", -0.0008, 0, 0.3848], ["Sr", "2a", 0.2127, 0, 0.8522], ["Sr", "2a", 0.3294, 0, 0.1307], ["Sr", "2a", 0.6657, 0, 0.2581], ["Sr", "2a", 0.6744, 0, 0.6213], ["Ca", "2a", 0.3414, 0, 0.5033], ["Ca", "2a", 0.4561, 0, 0.7655], ["Ag", "2a", -0.0033, 0, 0.6375], ["Ag", "2a", 0.6626, 0, 0.9795]], "relaxed_in": "r²SCAN", "starting_structure": "a calculated one from the Alexandria database"}, "values": {"sites": {"Sr1": {"Vzz_1e21_V_per_m2": 1.76, "asymmetry": 0.78, "isotope": "87Sr", "quadrupole_coupling_size_MHz": 13.0, "highest_NQR_line_MHz": 2.06}, "Sr2": {"Vzz_1e21_V_per_m2": -0.81, "asymmetry": 0.49, "isotope": "87Sr", "quadrupole_coupling_size_MHz": 5.98, "highest_NQR_line_MHz": 0.978}, "Sr3": {"Vzz_1e21_V_per_m2": -0.59, "asymmetry": 0.39, "isotope": "87Sr", "quadrupole_coupling_size_MHz": 4.33, "highest_NQR_line_MHz": 0.713}, "Sr4": {"Vzz_1e21_V_per_m2": 1.66, "asymmetry": 0.1, "isotope": "87Sr", "quadrupole_coupling_size_MHz": 12.3, "highest_NQR_line_MHz": 2.04}, "Sr5": {"Vzz_1e21_V_per_m2": 0.81, "asymmetry": 0.74, "isotope": "87Sr", "quadrupole_coupling_size_MHz": 5.98, "highest_NQR_line_MHz": 0.951}, "Sr6": {"Vzz_1e21_V_per_m2": 3.47, "asymmetry": 0.65, "isotope": "87Sr", "quadrupole_coupling_size_MHz": 25.6, "highest_NQR_line_MHz": 4.12}, "Ca1": {"Vzz_1e21_V_per_m2": 0.88, "asymmetry": 0.05, "Vzz_axis": "at 85° to its shortest bond (to Ag)", "isotope": "43Ca", "quadrupole_coupling_size_MHz": 0.868, "highest_NQR_line_MHz": 0.186}, "Ca2": {"Vzz_1e21_V_per_m2": 0.64, "asymmetry": 0.58, "Vzz_axis": "at 77° to its shortest bond (to Ag)", "isotope": "43Ca", "quadrupole_coupling_size_MHz": 0.63, "highest_NQR_line_MHz": 0.13}, "Ag1": {"Vzz_1e21_V_per_m2": 2.95, "asymmetry": 0.82}, "Ag2": {"Vzz_1e21_V_per_m2": 4.84, "asymmetry": 0.73}}}, "ground_state": {"method": "r²SCAN", "program": "dft", "energy_above_hull_meV_per_atom": 14, "magnetic_order": "ferromagnetic", "kind_of_order_is_decided_in_this_method": false}, "notes_on_the_results": {"notes": ["At Sr1, Sr2, Sr3, Sr4, Sr5, Sr6, Ag1 and Ag2, a coarser mesh of k-points may change the gradient by up to a quarter, or by 0.04 × 10²¹ V/m² where it is small.", "Where the asymmetry is near 1, Vzz's sign and axis say little.", "The remaining notes are on the crystal's structure and ground state.", "The magnetic order is undecided, since no order with opposed spins was tried."]}, "run_times": {"this_property": ["r²SCAN single point with electric field gradients, 2 runs (10 atoms, spin-polarised): 13 min (432 k-points) and 21 min (1,080 k-points) on 16 vCPUs (AMD EPYC)."]}}